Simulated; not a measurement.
{"formula": "SrNb2V2O11", "space_group": "Cm", "property": "shifts of the vibrations at Γ with pressure", "method": {"name": "harmonic modes at Γ, from force constants by perturbation theory in r²SCAN, in cells with 2% less and more volume, with the shape and atoms relaxed", "program": "The DFT code, with our own scripts for the modes and their slopes", "known_error": "In our tests on 14 insulators without moments, half of 62 measured slopes, all under 10 cm⁻¹ per GPa, were met within 0.4, and nine in ten within 1.1."}, "notes": ["A Grüneisen parameter is −d ln ν/d ln V, and a slope is that times the frequency over the bulk modulus, both at zero pressure and 0 K.", "A line whose frequency is imaginary or zero is given no shift.", "Under 50 cm⁻¹ neither a Grüneisen parameter nor a slope counts as a value, since a small error in the forces can change them much.", "In our tests, two codes' Grüneisen parameters differed by up to 0.15 for lines above 170 cm⁻¹, and mostly by up to 0.4 for those from 90 to 150, and none under 90 was compared. For a line near 90 cm⁻¹ that pressure softens fast, they were −5.9 and −4.4.", "Polar modes are taken at their transverse frequencies.", "The cell's angles change too, so the axes' changes needn't add up to the volume's.", "A negative frequency is an imaginary one.", "The remaining notes are on the crystal's structure and ground state.", "In our tests on thirteen oxides of pentavalent V, the gap in r²SCAN was from 13% narrower than the measured one to 30% wider, and more often wider."], "caution": "Some of these results are doubtful; see the notes after them.", "values": {"highest_mode_slope_cm-1_per_GPa": 4.0, "highest_mode_gruneisen_parameter": 0.29, "least_gruneisen_parameter_of_modes_from_50_cm-1": null, "modes": [{"frequency_cm-1": -41, "symmetry": "A″", "allowed_in": "Raman and infrared", "gruneisen_parameter": null, "slope_cm-1_per_GPa": null, "kinetic_energy_and_motion": "O 50%, Sr 42%"}, {"frequency_cm-1": 46, "symmetry": "A″", "allowed_in": "Raman and infrared", "gruneisen_parameter": null, "slope_cm-1_per_GPa": null, "kinetic_energy_and_motion": "O 87%"}, {"frequency_cm-1": 71, "symmetry": "A″", "allowed_in": "Raman and infrared", "gruneisen_parameter": null, "slope_cm-1_per_GPa": null, "kinetic_energy_and_motion": "O 57%, Nb 27%"}, {"frequency_cm-1": 74, "symmetry": "A′", "allowed_in": "Raman and infrared", "gruneisen_parameter": null, "slope_cm-1_per_GPa": null, "kinetic_energy_and_motion": "Nb 44%, O 28%, Sr 25%"}, {"frequency_cm-1": 85, "symmetry": "A′", "allowed_in": "Raman and infrared", "gruneisen_parameter": null, "slope_cm-1_per_GPa": null, "kinetic_energy_and_motion": "O 53%, Sr 18%, Nb 15%"}, {"frequency_cm-1": 120, "symmetry": "A′", "allowed_in": "Raman and infrared", "gruneisen_parameter": null, "slope_cm-1_per_GPa": null, "kinetic_energy_and_motion": "O 56%, V 20%, Sr 18%"}, {"frequency_cm-1": 123, "symmetry": "A″", "allowed_in": "Raman and infrared", "gruneisen_parameter": -0.3, "slope_cm-1_per_GPa": -0.6, "kinetic_energy_and_motion": "O 80%; turns VO₄ groups"}, {"frequency_cm-1": 125, "symmetry": "A″", "allowed_in": "Raman and infrared", "gruneisen_parameter": 0.3, "slope_cm-1_per_GPa": 0.5, "kinetic_energy_and_motion": "O 79%, V 15%"}, {"frequency_cm-1": 142, "symmetry": "A″", "allowed_in": "Raman and infrared", "gruneisen_parameter": 1.3, "slope_cm-1_per_GPa": 2.5, "kinetic_energy_and_motion": "O 73%"}, {"frequency_cm-1": 148, "symmetry": "A″", "allowed_in": "Raman and infrared", "gruneisen_parameter": -0.2, "slope_cm-1_per_GPa": -0.5, "kinetic_energy_and_motion": "O 86%"}, {"frequency_cm-1": 149, "symmetry": "A′", "allowed_in": "Raman and infrared", "gruneisen_parameter": null, "slope_cm-1_per_GPa": null, "kinetic_energy_and_motion": "O 41%, Sr 36%"}, {"frequency_cm-1": 160, "symmetry": "A′", "allowed_in": "Raman and infrared", "gruneisen_parameter": 4.7, "slope_cm-1_per_GPa": 10.2, "kinetic_energy_and_motion": "Sr 56%, O 27%, V 16%"}, {"frequency_cm-1": 175, "symmetry": "A″", "allowed_in": "Raman and infrared", "gruneisen_parameter": 1.43, "slope_cm-1_per_GPa": 3.4, "kinetic_energy_and_motion": "O 89%"}, {"frequency_cm-1": 192, "symmetry": "A′", "allowed_in": "Raman and infrared", "gruneisen_parameter": 1.14, "slope_cm-1_per_GPa": 3.0, "kinetic_energy_and_motion": "O 89%; turns VO₄ groups"}, {"frequency_cm-1": 203, "symmetry": "A″", "allowed_in": "Raman and infrared", "gruneisen_parameter": 1.06, "slope_cm-1_per_GPa": 2.9, "kinetic_energy_and_motion": "O 94%; turns VO₄ groups"}, {"frequency_cm-1": 217, "symmetry": "A′", "allowed_in": "Raman and infrared", "gruneisen_parameter": 2.1, "slope_cm-1_per_GPa": 6.2, "kinetic_energy_and_motion": "O 74%"}, {"frequency_cm-1": 224, "symmetry": "A′", "allowed_in": "Raman and infrared", "gruneisen_parameter": 3.11, "slope_cm-1_per_GPa": 9.4, "kinetic_energy_and_motion": "O 53%, V 43%; shifts VO₄ groups"}, {"frequency_cm-1": 246, "symmetry": "A′", "allowed_in": "Raman and infrared", "gruneisen_parameter": null, "slope_cm-1_per_GPa": null, "kinetic_energy_and_motion": "O 49%, Nb 30%, V 20%"}, {"frequency_cm-1": 257, "symmetry": "A″", "allowed_in": "Raman and infrared", "gruneisen_parameter": null, "slope_cm-1_per_GPa": null, "kinetic_energy_and_motion": "O 79%, Nb 17%"}, {"frequency_cm-1": 263, "symmetry": "A′", "allowed_in": "Raman and infrared", "gruneisen_parameter": null, "slope_cm-1_per_GPa": null, "kinetic_energy_and_motion": "O 53%, Nb 33%"}, {"frequency_cm-1": 300, "symmetry": "A′", "allowed_in": "Raman and infrared", "gruneisen_parameter": 0.2, "slope_cm-1_per_GPa": 0.8, "kinetic_energy_and_motion": "O 51%, Nb 43%"}, {"frequency_cm-1": 324, "symmetry": "A″", "allowed_in": "Raman and infrared", "gruneisen_parameter": 1.57, "slope_cm-1_per_GPa": 6.9, "kinetic_energy_and_motion": "Nb 62%, O 37%"}, {"frequency_cm-1": 329, "symmetry": "A′", "allowed_in": "Raman and infrared", "gruneisen_parameter": 1.04, "slope_cm-1_per_GPa": 4.6, "kinetic_energy_and_motion": "Nb 49%, O 40%"}, {"frequency_cm-1": 346, "symmetry": "A′", "allowed_in": "Raman and infrared", "gruneisen_parameter": 0.22, "slope_cm-1_per_GPa": 1.0, "kinetic_energy_and_motion": "O 96%; bends VO₄ groups"}, {"frequency_cm-1": 346, "symmetry": "A″", "allowed_in": "Raman and infrared", "gruneisen_parameter": 0.25, "slope_cm-1_per_GPa": 1.2, "kinetic_energy_and_motion": "O 93%; bends VO₄ groups"}, {"frequency_cm-1": 364, "symmetry": "A′", "allowed_in": "Raman and infrared", "gruneisen_parameter": 0.66, "slope_cm-1_per_GPa": 3.3, "kinetic_energy_and_motion": "O 72%, Nb 21%"}, {"frequency_cm-1": 382, "symmetry": "A′", "allowed_in": "Raman and infrared", "gruneisen_parameter": 0.56, "slope_cm-1_per_GPa": 2.9, "kinetic_energy_and_motion": "O 89%; bends VO₄ groups"}, {"frequency_cm-1": 382, "symmetry": "A″", "allowed_in": "Raman and infrared", "gruneisen_parameter": 0.66, "slope_cm-1_per_GPa": 3.4, "kinetic_energy_and_motion": "O 91%"}, {"frequency_cm-1": 410, "symmetry": "A′", "allowed_in": "Raman and infrared", "gruneisen_parameter": 0.49, "slope_cm-1_per_GPa": 2.7, "kinetic_energy_and_motion": "O 77%, V 16%; bends VO₄ groups"}, {"frequency_cm-1": 412, "symmetry": "A″", "allowed_in": "Raman and infrared", "gruneisen_parameter": 0.31, "slope_cm-1_per_GPa": 1.7, "kinetic_energy_and_motion": "O 74%, V 25%; bends VO₄ groups"}, {"frequency_cm-1": 415, "symmetry": "A′", "allowed_in": "Raman and infrared", "gruneisen_parameter": 0.35, "slope_cm-1_per_GPa": 1.9, "kinetic_energy_and_motion": "O 79%, V 16%; bends VO₄ groups"}, {"frequency_cm-1": 422, "symmetry": "A″", "allowed_in": "Raman and infrared", "gruneisen_parameter": 0.32, "slope_cm-1_per_GPa": 1.8, "kinetic_energy_and_motion": "O 77%, V 22%; bends VO₄ groups"}, {"frequency_cm-1": 432, "symmetry": "A′", "allowed_in": "Raman and infrared", "gruneisen_parameter": 0.75, "slope_cm-1_per_GPa": 4.4, "kinetic_energy_and_motion": "O 84%, V 15%; bends VO₄ groups"}, {"frequency_cm-1": 455, "symmetry": "A′", "allowed_in": "Raman and infrared", "gruneisen_parameter": null, "slope_cm-1_per_GPa": null, "kinetic_energy_and_motion": "O 69%, Nb 31%"}, {"frequency_cm-1": 537, "symmetry": "A″", "allowed_in": "Raman and infrared", "gruneisen_parameter": 1.4, "slope_cm-1_per_GPa": 10.1, "kinetic_energy_and_motion": "O 96%; stretches Nb–O"}, {"frequency_cm-1": 547, "symmetry": "A′", "allowed_in": "Raman and infrared", "gruneisen_parameter": null, "slope_cm-1_per_GPa": null, "kinetic_energy_and_motion": "O 97%; stretches Nb–O"}, {"frequency_cm-1": 700, "symmetry": "A″", "allowed_in": "Raman and infrared", "gruneisen_parameter": 1.47, "slope_cm-1_per_GPa": 13.9, "kinetic_energy_and_motion": "O 63%, V 36%; stretches V–O antisymmetrically"}, {"frequency_cm-1": 703, "symmetry": "A′", "allowed_in": "Raman and infrared", "gruneisen_parameter": 1.69, "slope_cm-1_per_GPa": 16.0, "kinetic_energy_and_motion": "O 64%, V 34%; stretches V–O antisymmetrically"}, {"frequency_cm-1": 713, "symmetry": "A″", "allowed_in": "Raman and infrared", "gruneisen_parameter": null, "slope_cm-1_per_GPa": null, "kinetic_energy_and_motion": "O 64%, V 35%; stretches V–O antisymmetrically"}, {"frequency_cm-1": 716, "symmetry": "A′", "allowed_in": "Raman and infrared", "gruneisen_parameter": null, "slope_cm-1_per_GPa": null, "kinetic_energy_and_motion": "O 65%, V 33%; stretches V–O antisymmetrically"}, {"frequency_cm-1": 803, "symmetry": "A′", "allowed_in": "Raman and infrared", "gruneisen_parameter": 0.49, "slope_cm-1_per_GPa": 5.3, "kinetic_energy_and_motion": "O 86%; stretches V–O"}, {"frequency_cm-1": 939, "symmetry": "A′", "allowed_in": "Raman and infrared", "gruneisen_parameter": 0.42, "slope_cm-1_per_GPa": 5.3, "kinetic_energy_and_motion": "O 99%; stretches V–O symmetrically"}, {"frequency_cm-1": 962, "symmetry": "A′", "allowed_in": "Raman and infrared", "gruneisen_parameter": 0.22, "slope_cm-1_per_GPa": 2.9, "kinetic_energy_and_motion": "O 84%, V 15%; stretches V–O"}, {"frequency_cm-1": 971, "symmetry": "A′", "allowed_in": "Raman and infrared", "gruneisen_parameter": 0.18, "slope_cm-1_per_GPa": 2.4, "kinetic_energy_and_motion": "O 73%, V 27%; stretches V–O antisymmetrically"}, {"frequency_cm-1": 1011, "symmetry": "A′", "allowed_in": "Raman and infrared", "gruneisen_parameter": 0.29, "slope_cm-1_per_GPa": 4.0, "kinetic_energy_and_motion": "O 91%; stretches Nb–O"}], "bulk_modulus_GPa": 74, "percent_change_of_axes_for_1_percent_of_volume": {"a": 0.32, "b": 0.18, "c": 0.52}}, "structure": {"cell": {"a": 9.526, "b": 5.552, "c": 9.504, "beta": 109.22}, "sites": [["Sr", "2a", 0, 0, 0], ["Nb", "2a", 0.0863, 0, 0.3896], ["Nb", "2a", 0.8271, 0, 0.6116], ["V", "2a", 0.3659, 0, 0.185], ["V", "2a", 0.5735, 0, 0.8157], ["O", "2a", 0.2326, 0, 0.2714], ["O", "2a", 0.2718, 0, 1.0063], ["O", "2a", 0.5986, 0, -0.0057], ["O", "2a", 0.7466, 0, 0.7896], ["O", "2a", 0.9269, 0, 0.4687], ["O", "4b", 0.192, 0.2505, 0.5164], ["O", "4b", 0.4745, 0.2593, 0.2262], ["O", "4b", 0.4743, 0.2592, 0.7445]], "relaxed_in": "r²SCAN", "starting_structure": "a calculated one from the Open Quantum Materials Database"}, "ground_state": {"method": "r²SCAN", "program": "dft", "energy_above_hull_meV_per_atom": 0, "magnetic_order": "none"}, "notes_on_the_results": {"notes": ["The lines at 71, 74, 85, 120, 149, 246, 257, 263, 455, 547, 713 and 716 cm⁻¹ move too unevenly on the two sides to have a single slope. Squeezing and stretching give Grüneisen parameters of 10.32 and 5.28 at 71 cm⁻¹; 15.87 and 4.14 at 74 cm⁻¹; 3.90 and 1.06 at 85 cm⁻¹; 1.92 and 0.40 at 120 cm⁻¹; 5.09 and 2.00 at 149 cm⁻¹; −0.03 and −0.65 at 246 cm⁻¹; −0.68 and −1.43 at 257 cm⁻¹; 0.44 and −0.47 at 263 cm⁻¹; 0.68 and 0.20 at 455 cm⁻¹; 2.23 and 1.31 at 547 cm⁻¹; 0.40 and −0.08 at 713 cm⁻¹; 0.37 and −0.21 at 716 cm⁻¹. Any other figure for such a line is the mean of the two sides', and counts as no value.", "The lowest frequency is too near zero to tell whether the crystal would distort, since for such a vibration a real one under 60 cm⁻¹ can't be told from an imaginary one.", "Its harmonic spectrum, by frozen waves, has a mode of 41i cm⁻¹ at Γ, so the crystal may distort at 0 K, and all of this is for the undistorted structure."]}, "run_times": {"this_property": ["r²SCAN relaxation in a fixed cell, 9 runs (16 atoms, 192 k-points): from 21 s (3 steps) to 50 s (8 steps) on 16 vCPUs (AMD EPYC), summing to 5.9 min.", "r²SCAN DFPT Γ-point phonons with their ground state, 3 runs (16 atoms, 64 k-points): 41 to 46 s each on 16 vCPUs (AMD EPYC), summing to 2.1 min.", "Together these used 2.1 vCPU-hours."]}}